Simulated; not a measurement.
{"material": "P6₃/mmc Hf(0001) on Cmcm BaPd(010)", "family": "joints between two conductors", "design": {"substrate": "BaPd", "film": "Hf", "fit": 1}, "method": "One abrupt interface between two stoichiometric slabs in vacuum, at 0 K, with the film strained to the substrate. Indices are on the axes of each space group's standard setting. Each crystal was relaxed beforehand in r²SCAN+rVV10 in VASP. The learned potential PET-MAD ranked its faces and endings, and with D3 chose the arrangement, and but for magnetic metals and some other magnets set the film's thinning and inner displacements and each slab's far face, which DFT holds as they are. r²SCAN+rVV10 in our DFT code (PAW, 480 eV, dipole correction) relaxed up to 6 Å on each side of the interface, and the same atoms of each slab alone, for up to three pairs of endings. The values are those of the pair with the highest work of separation less the cost of its two cuts, which is the potential's less what the bare slabs gain in DFT.", "check_against_measurements": {"summary": "The works were compared with published values for 30 pairs. The 6 pairs of solid elements, whose values rest on estimated surface energies, were 0.27 J/m² off (root mean square), but the 24 of a metal on a carbide, nitride or boride, mostly measured as liquid drops and then raised by 28% (the median by which the solid metals' calculated surface energies exceed their liquids' measured surface tensions), were 1.3 J/m² too high on average, and their differences hardly beat predicting none (1.15 against 1.26 J/m²). The work functions of 41 faces, nearly all of elements, were 0.31 eV off, and 0.11 eV too low on average. Works between other compounds, and the distance, are unchecked. About a fifth of the library was added after this comparison: most of its magnets, ordered alloys and semimetals, every crystal of over 24 atoms, and those with Pr, Nd or a noble gas.", "properties": {"work of separation": {"bar": "missed, with an error in a change of 1.18 J/m², against a bar of 0.45 and 1.44 for predicting no change", "least_change_taken_as_resolved": "1.45 J/m²"}, "contact potential": {"bar": "missed, with an error in a change of 0.41 eV, against a bar of 0.30 and 0.82 for predicting no change", "least_change_taken_as_resolved": "0.45 eV"}}}, "warnings": ["Nothing tests how far the two crystals would react in time, or whether this interface could be grown. Other faces, endings or oxygen contents can give very different values."], "caution": "Some of these results are doubtful; see the notes after them.", "substrate": {"formula": "BaPd", "space_group": "Cmcm", "lattice_lengths_A": [4.395, 11.812, 4.611], "face": "(010)", "cells_in_the_ending": 1, "outer_planes_before_relaxing": "Ba, Pd at 0.8 Å, Pd at 2.5 Å", "on_the_relaxed_bare_face": "each element's outermost atom lies at a depth of 0.0 Å for Ba and 1.0 Å for Pd", "bare_work_function_eV": 2.14}, "film": {"formula": "Hf", "space_group": "P6_3/mmc", "lattice_lengths_A": [3.183, 3.183, 5.022], "face": "(0001)", "cells_in_the_ending": 1, "outer_planes_before_relaxing": "Hf, Hf at 2.5 Å", "note": "The lattice lengths are the unstrained crystal's, and the bare levels the strained film's.", "bare_work_function_eV": 4.63}, "fit": "14 cells of Hf(0001) on 6 of BaPd(010), with [11-20] along [10-1], in 121.6 Å² and 118 atoms; the film is strained by +1.4% and −2.3% in the plane and +0.0% along its normal", "values": {"work_of_separation_J_per_m2": 1.86, "shortest_distance_across_A": 2.6, "contact_potential_eV": 2.49}, "standard_errors": {}, "definitions": {"work_of_separation_J_per_m2": "The energy to part the interface into two relaxed slabs, with the film still strained.", "shortest_distance_across_A": "The shortest distance between an atom of the substrate and one of the film.", "contact_potential_eV": "The film's work function less the substrate's, on the bare faces that join."}, "search": ["the learned potential PET-MAD, with D3's dispersion, relaxed 32 placings, and has a work of separation of 1.94 J/m² for this one", "BaPd ends, before relaxing and in one cell of its face, in Ba, Pd at 0.8 Å, Pd at 2.5 Å", "Hf ends, before relaxing and in one cell of its face, in Hf, Hf at 2.5 Å"], "other_endings": [], "bonding": "shortest distance across 2.60 Å (Hf–Pd, the film's atom first); contacts within 1.17 times their covalent radii and 0.7 Å of both atoms' shortest: Hf–Pd 13.2 per nm² at 2.60–3.11 Å, Hf–Ba 1.6 per nm² at 3.29–3.51 Å", "structure": {"cell_A": [[4.395, 4.611, 0.0], [-13.184, 13.833, 0.0], [0.0, 0.0, 35.84]], "symbols": "Ba Pd Pd Ba Ba Pd Pd Ba Ba Pd Pd Ba Ba Pd Pd Ba Ba Pd Pd Ba Ba Pd Pd Ba Ba Pd Pd Ba Ba Pd Pd Ba Ba Pd Pd Ba Ba Pd Pd Ba Ba Pd Pd Ba Ba Pd Pd Ba Hf Hf Hf Hf Hf Hf Hf Hf Hf Hf Hf Hf Hf Hf Hf Hf Hf Hf Hf Hf Hf Hf Hf Hf Hf Hf Hf Hf Hf Hf Hf Hf Hf Hf Hf Hf Hf Hf Hf Hf Hf Hf Hf Hf Hf Hf Hf Hf Hf Hf Hf Hf Hf Hf Hf Hf Hf Hf Hf Hf Hf Hf Hf Hf Hf Hf Hf Hf Hf Hf", "substrate_atoms": 48, "positions_from_the_learned_potential_A": [[-6.59, 10.38, 6.78], [-8.79, 12.69, 7.76], [-8.79, 10.38, 9.26], [-6.59, 12.68, 10.1], [-8.75, 10.47, 12.71], [-6.53, 12.93, 13.55], [-5.85, 10.32, 17.07], [-4.15, 12.92, 15.89], [-6.59, 14.99, 6.78], [-8.79, 17.3, 7.76], [-8.79, 14.99, 9.26], [-10.99, 12.68, 10.1], [-8.82, 14.98, 12.8], [-10.98, 12.56, 13.56], [-6.49, 15.1, 15.58], [-8.6, 12.69, 16.02], [-2.2, 5.77, 6.78], [-4.4, 8.08, 7.76], [-4.39, 5.77, 9.26], [-2.2, 8.07, 10.1], [-4.39, 5.73, 12.54], [-2.25, 8.06, 13.35], [-2.06, 5.53, 16.94], [-0.16, 8.07, 15.8], [-2.2, 10.38, 6.78], [-4.4, 12.69, 7.76], [-4.39, 10.38, 9.26], [-6.59, 8.07, 10.1], [-4.41, 10.39, 12.92], [-6.56, 8.06, 13.3], [-2.73, 9.89, 17.03], [-4.5, 7.56, 15.86], [-10.99, 14.99, 6.78], [-0.0, 3.47, 7.76], [0.0, 1.16, 9.26], [2.19, 3.46, 10.1], [0.02, 1.11, 12.63], [2.18, 3.5, 13.39], [-11.06, 15.07, 17.05], [-8.83, 17.33, 15.92], [2.2, 5.77, 6.78], [-0.0, 8.08, 7.76], [0.0, 5.77, 9.26], [-2.2, 3.46, 10.1], [0.0, 5.75, 12.73], [-2.25, 3.48, 13.34], [1.69, 5.83, 16.97], [-0.14, 3.27, 15.8], [-1.23, 8.46, 29.06], [-5.17, 5.63, 26.63], [-1.25, 8.45, 24.07], [-5.2, 5.63, 21.53], [-1.33, 8.49, 19.06], [-2.17, 11.42, 29.06], [-6.11, 8.59, 26.63], [-2.2, 11.42, 24.07], [-6.13, 8.59, 21.55], [-2.19, 11.48, 19.06], [-7.51, 9.77, 29.06], [-7.05, 11.56, 26.63], [-7.53, 9.77, 24.07], [-7.04, 11.53, 21.6], [-7.61, 9.8, 19.08], [-3.43, 6.15, 29.06], [-2.97, 7.94, 26.63], [-3.45, 6.15, 24.07], [-2.99, 7.94, 21.53], [-3.5, 6.13, 19.08], [-4.37, 9.12, 29.06], [-3.91, 10.9, 26.63], [-4.39, 9.11, 24.07], [-3.92, 10.93, 21.53], [-4.45, 9.15, 19.07], [-5.31, 12.08, 29.06], [-4.85, 13.86, 26.63], [-5.33, 12.08, 24.07], [-4.9, 13.89, 21.52], [-5.42, 12.12, 19.09], [-6.25, 15.04, 29.06], [-10.19, 12.22, 26.63], [-6.28, 15.04, 24.07], [-10.22, 12.18, 21.55], [-6.32, 15.02, 18.59], [-11.59, 13.4, 29.06], [-11.13, 15.18, 26.63], [-11.61, 13.39, 24.07], [-11.11, 15.15, 21.55], [-11.59, 13.33, 19.07], [-8.45, 12.74, 29.06], [-7.99, 14.52, 26.63], [-8.47, 12.74, 24.07], [-7.95, 14.54, 21.53], [-8.46, 12.7, 19.28], [-9.39, 15.7, 29.06], [-8.93, 17.49, 26.63], [-9.42, 15.7, 24.07], [-8.94, 17.49, 21.56], [-9.35, 15.67, 19.08], [2.85, 4.83, 29.06], [-1.09, 2.01, 26.63], [2.83, 4.83, 24.07], [-1.1, 2.01, 21.51], [2.88, 4.8, 19.07], [-2.49, 3.19, 29.06], [-2.03, 4.97, 26.63], [-2.51, 3.18, 24.07], [-2.01, 4.97, 21.5], [-2.44, 3.21, 18.92], [0.65, 2.53, 29.06], [1.11, 4.31, 26.63], [0.63, 2.52, 24.07], [1.11, 4.31, 21.51], [0.7, 2.47, 19.1], [-0.29, 5.49, 29.06], [0.17, 7.28, 26.63], [-0.31, 5.49, 24.07], [0.18, 7.29, 21.46], [-0.25, 5.48, 18.94]], "relaxed_positions_A": [[-6.59, 10.38, 6.78], [-8.79, 12.69, 7.76], [-8.79, 10.38, 9.26], [-6.59, 12.68, 10.1], [-8.76, 10.46, 12.67], [-6.55, 12.99, 13.57], [-5.81, 10.34, 17.16], [-4.17, 13.01, 15.91], [-6.59, 14.99, 6.78], [-8.79, 17.3, 7.76], [-8.79, 14.99, 9.26], [-10.99, 12.68, 10.1], [-8.83, 14.97, 12.78], [-10.98, 12.46, 13.6], [-6.54, 15.1, 15.74], [-8.65, 12.71, 16.0], [-2.2, 5.77, 6.78], [-4.4, 8.08, 7.76], [-4.39, 5.77, 9.26], [-2.2, 8.07, 10.1], [-4.41, 5.74, 12.53], [-2.23, 8.04, 13.32], [-2.02, 5.6, 17.03], [-0.11, 8.1, 15.8], [-2.2, 10.38, 6.78], [-4.4, 12.69, 7.76], [-4.39, 10.38, 9.26], [-6.59, 8.07, 10.1], [-4.42, 10.4, 12.94], [-6.56, 8.07, 13.34], [-2.75, 9.93, 17.11], [-4.45, 7.57, 15.88], [-10.99, 14.99, 6.78], [-0.0, 3.47, 7.76], [0.0, 1.16, 9.26], [2.19, 3.46, 10.1], [0.01, 1.1, 12.64], [2.17, 3.44, 13.34], [-11.07, 15.08, 17.14], [-8.88, 17.34, 15.94], [2.2, 5.77, 6.78], [-0.0, 8.08, 7.76], [0.0, 5.77, 9.26], [-2.2, 3.46, 10.1], [-0.01, 5.74, 12.7], [-2.24, 3.44, 13.32], [1.7, 5.89, 17.04], [-0.12, 3.33, 15.82], [-1.22, 8.45, 29.06], [-5.16, 5.62, 26.64], [-1.25, 8.44, 24.08], [-5.21, 5.6, 21.54], [-1.34, 8.46, 19.07], [-2.17, 11.41, 29.06], [-6.1, 8.58, 26.64], [-2.19, 11.41, 24.08], [-6.14, 8.59, 21.57], [-2.17, 11.47, 19.11], [-7.5, 9.76, 29.06], [-7.04, 11.55, 26.64], [-7.52, 9.76, 24.08], [-7.03, 11.52, 21.61], [-7.58, 9.79, 19.13], [-3.42, 6.14, 29.06], [-2.96, 7.93, 26.64], [-3.44, 6.14, 24.08], [-2.98, 7.92, 21.55], [-3.5, 6.12, 19.14], [-4.36, 9.11, 29.06], [-3.9, 10.89, 26.64], [-4.39, 9.1, 24.08], [-3.93, 10.92, 21.54], [-4.42, 9.13, 19.14], [-5.31, 12.07, 29.06], [-4.85, 13.85, 26.64], [-5.33, 12.07, 24.08], [-4.91, 13.89, 21.53], [-5.36, 12.09, 19.13], [-6.25, 15.03, 29.06], [-10.18, 12.21, 26.64], [-6.27, 15.03, 24.08], [-10.23, 12.16, 21.52], [-6.29, 15.04, 18.68], [-11.58, 13.39, 29.06], [-11.12, 15.17, 26.64], [-11.61, 13.38, 24.08], [-11.1, 15.15, 21.56], [-11.58, 13.34, 19.11], [-8.44, 12.73, 29.06], [-7.98, 14.51, 26.64], [-8.47, 12.73, 24.08], [-7.94, 14.54, 21.51], [-8.42, 12.7, 19.28], [-9.39, 15.69, 29.06], [-8.93, 17.48, 26.64], [-9.41, 15.69, 24.08], [-8.95, 17.49, 21.58], [-9.34, 15.68, 19.12], [2.86, 4.82, 29.06], [-1.08, 2.0, 26.64], [2.83, 4.82, 24.08], [-1.11, 2.0, 21.52], [2.87, 4.8, 19.12], [-2.48, 3.18, 29.06], [-2.02, 4.96, 26.64], [-2.5, 3.17, 24.08], [-2.0, 4.97, 21.52], [-2.42, 3.22, 18.99], [0.66, 2.52, 29.06], [1.12, 4.3, 26.64], [0.64, 2.52, 24.08], [1.11, 4.31, 21.53], [0.69, 2.48, 19.14], [-0.28, 5.48, 29.06], [0.18, 7.27, 26.64], [-0.3, 5.48, 24.08], [0.18, 7.29, 21.47], [-0.24, 5.48, 19.02]], "largest_force_eV_per_A": 0.043}, "notes_on_the_results": {"warnings": ["The joined cell has rearranged, moving an atom of Pd in BaPd by 2.1 Å, and another search could end elsewhere.", "The crystals have begun to react or mix, and the values include that. These atoms have lost at least half of their shortest bonds to their own crystal, and are bonded to the other: 4 Pd of BaPd (from Pd to Hf)."]}, "run_times": ["structure search with the learned potential PET-MAD and D3 (118 atoms): 145 s on 16 vCPUs (AMD EPYC).", "r²SCAN+rVV10 relaxation of a slab in our DFT code, 2 runs (48 to 118 atoms): 171 to 7,420 s each on 16 vCPUs (AMD EPYC).", "r²SCAN+rVV10 single point of a slab in our DFT code (118 atoms): 1,504 s on 60 vCPUs (Intel Xeon).", "r²SCAN+rVV10 single point of a slab in our DFT code (48 atoms): 200 s on 16 vCPUs (AMD EPYC).", "r²SCAN+rVV10 relaxation of a slab in our DFT code (70 atoms): 543 s on 16 vCPUs (AMD EPYC).", "r²SCAN+rVV10 single point of a slab in our DFT code (70 atoms): 288 s on 16 vCPUs (AMD EPYC).", "a step, with no result as it stopped with an error, 2 runs: 530 to 606 s each on 16 vCPUs (AMD EPYC, Intel Xeon)."]}